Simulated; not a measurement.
{"molecule": "MoMe(CO)3", "what": "How tricarbonyl(methyl)molybdenum ionises, takes up an electron and breaks into ions, in the gas", "formula": "C4H3MoO3", "ligands": {"Me": "methyl", "CO": "carbonyl"}, "about": "Each species is calculated as one molecule in vacuum, in its lowest form found. Molecules are chosen to fill series, and some have never been made.", "series": ["The ions of MMe(CO)3, in the gas", "The ions of Mo(CO)3X, in the gas", "The ions of MoMe(CO)ₙ, in the gas", "Ions by the loss of Me from MMe(CO)3, in the gas", "Ions by the loss of X from Mo(CO)3X, in the gas", "Ions by the loss of Me from MoMe(CO)ₙ, in the gas", "Ions by the loss of CO from MMe(CO)3, in the gas", "Ions by the loss of CO from Mo(CO)3X, in the gas", "Ions by the loss of CO from MoMe(CO)ₙ, in the gas"], "method": {"program": "PySCF 2.15.1, with density fitting. Our own code converges most of its orbitals, by direct minimisation, moves the atoms, and does some of its sums in a faster order.", "structures": "Relaxed in ωB97X-D3(BJ) and def2-TZVP (def2-SVP on C and H past 12 atoms), with core potentials beyond Kr, and with diffuse s and p functions for an anion. Differences of its forces gave the harmonic vibrations. Hirshfeld's charges and spins rest on spherical, spin-restricted Hartree–Fock atoms in their ground configurations, with fractional fillings.", "search": "A neutral's shapes, conformers and spins were searched with the learned potential OrbMol-v2, and then with DFT. Each ion was relaxed in its likely spins, first in def2-SVP, from the neutral's structure, from forms that the potential proposed and, with up to 8 atoms, from stretched and bent ones. It's the lowest form that any start reached, even if its bonds changed. Other isomers weren't searched for, and may lie lower.", "energies": "Differences of single points on those structures, with all electrons and scalar relativity (X2C), in x2c-TZVPPall with diffuse s, p and d functions (on H, x2c-TZVPall with a diffuse s). Each electronic state is the lowest found in ωB97X-D3(BJ), and the other methods start from it. Open shells are unrestricted, and so is a singlet where that was found to lower it. The main method is ωB97M-V, whose VV10 term is added after convergence, and B2GP-PLYP is a double hybrid. Each species has the spin that is lowest in ωB97M-V, unless all three other functionals put another lower. PBE0, and r²SCAN more so, tend to spread a hole or an extra electron too widely, which makes such ions too stable. An anion counts only if it holds its electron, in ωB97M-V and at its own structure, since the energy of one that doesn't depends on the basis.", "CCSD(T)": "On BHandHLYP's determinant of the same state, in x2c-QZVPPall with diffuse s to f functions (on H, x2c-TZVPPall with diffuse s and p). The empty orbitals are cut to the natural ones with fillings over about 10⁻⁴, and MP2 adds the rest. The valence is correlated, with the outer core of groups 1 to 12 and the filled d shell of groups 13 and 14. It isn't extrapolated to a complete basis.", "shared_terms": "Every method's value includes the same spin–orbit shift, from two-component X2C with Boettger's screening, in a split-valence basis, with 30% exact and 70% non-collinear Slater exchange, whose spin part is scaled where a transition metal's spin would otherwise change. In tests that scaling itself lowered a state by up to 0.14 eV (2% of an ionisation energy), and which states had it isn't recorded. The shift can also miss much of a degenerate level's lowering, which matters most in small radicals of heavy metals. Adiabatic values and thresholds are for 0 K, with the same unscaled zero-point energies. Vertical ones have none. An affinity is positive where the anion lies below the neutral.", "neutrals_whose_search_was_refined_in_PBE0-D3(BJ)_in_dft": ["MoMe(CO)3", "Mo(CO)3", "CH3", "CO"]}, "checks_against_measurements": ["On 24 measured vertical ionisation energies of transition metals' compounds (d⁰ and d¹⁰ halides and oxides, metallocenes and two carbonyls), ωB97M-V is off by a mean of 0.22 eV (2.3%), which passes the limit of 5% that was set beforehand, as do its trends. It had no case like this one, so this counts as unchecked.", "On 23 measured adiabatic ionisation energies of transition metals' compounds (small oxides, carbonyls, Cp compounds and three monofluorides), ωB97M-V is off by a mean of 0.22 eV (2.9%), which passes the limit of 5% that was set beforehand, as do its trends. It had no case like this one, so this counts as unchecked.", "On 36 measured adiabatic electron affinities of transition metals' compounds (mostly oxides and carbonyls, with only two halides), ωB97M-V is off by a mean of 0.20 eV (9.8%), which passes the limit of 12% that was set beforehand, as do its trends. It had no case like this one, so this counts as unchecked.", "On 14 measured vertical detachment energies (two thirds of them of metal halides' closed-shell anions), ωB97M-V is off by a mean of 0.13 eV (2.7%), but that is too few to judge. It gave no value for 1 more. Its mean signed error is -2.0%, and its largest is 0.22 eV. Its differences between related molecules are 17% off, and 5 of the 5 that are clearly not zero have the right sign. The other methods' mean errors are PBE0-D3(BJ) 11.1% on 14, r²SCAN-D4 15.0% on 14, B2GP-PLYP-D3(BJ) 5.4% on 14, CCSD(T) 1.2% on 14.", "On 16 measured thresholds of dissociative ionisation (of halomethanes, three hydrides and three carbonyls), ωB97M-V is off by a mean of 0.25 eV (2.1%), which passes the limit of 3% that was set beforehand, as do its trends. It had no case like this one, so this counts as unchecked.", "Vertical affinities and the other thresholds have no check of their own."], "check_of_the_search": "120 of these molecules, of up to 25 atoms, were drawn at random and calculated again from other starts, with twice the search. Of 63 main-group ones, 59 kept their ionisation energies and adiabatic affinity within 0.05 eV (about 0.5% of an ionisation energy), and in 1 a value changed by over 0.2 eV or only one search found the ion. Of 57 with a transition metal, 54 kept their ionisation energies and adiabatic affinity within 0.05 eV (about 0.5% of an ionisation energy), and in none a value changed by over 0.2 eV or only one search found the ion.", "check_in_a_second_code": "Psi4 1.11 repeated ωB97M-V's single points for 56 small molecules drawn at random, from its own first guess and with no search for the electronic state. Of 99 adiabatic ionisation energies and affinities, 88 agree within 0.02 eV (about 0.2% of an ionisation energy, or 1% of an affinity), and 9 differ by over 0.1 eV. In 8 of those Psi4's total energies are the higher, as they would be if it stopped in a higher state. The median difference is 0.3 meV. ", "doubts": ["Some of these results are doubtful; see the notes after them."], "ionisation": {"vertical_ionisation_energy": {"eV": {"ωB97M-V": 7.78, "PBE0-D3(BJ)": 7.93, "r²SCAN-D4": 7.93, "B2GP-PLYP-D3(BJ)": 7.88, "CCSD(T)": 7.81}, "agreement": "They agree on its sign, and span 0.15 eV (2% of ωB97M-V's).", "of_which_eV": {"spin–orbit": 0.0}}, "adiabatic_ionisation_energy": {"eV": {"ωB97M-V": 7.13, "PBE0-D3(BJ)": 7.36, "r²SCAN-D4": 7.51, "B2GP-PLYP-D3(BJ)": 7.3, "CCSD(T)": 7.21}, "agreement": "They agree on its sign, and span 0.38 eV (5% of ωB97M-V's).", "of_which_eV": {"zero-point": 0.07, "spin–orbit": 0.0}}, "the_ion's_relaxation_from_the_neutral's_structure_in_ωB97M-V_eV": -0.72, "the_orbital_that_is_emptied_in_ωB97M-V": {"percent_on": {"C 2p": 44, "Mo 4d": 27, "O 2p": 18}, "rms_radius_Å": 2.1, "without_that_electron_it_is_a": "singlet"}}, "attachment": {"vertical_electron_affinity": {"eV": {"ωB97M-V": 2.33, "PBE0-D3(BJ)": 2.41, "r²SCAN-D4": 2.39, "B2GP-PLYP-D3(BJ)": 2.63, "CCSD(T)": 2.6}, "agreement": "They agree on its sign, and span 0.30 eV (13% of ωB97M-V's).", "of_which_eV": {"spin–orbit": 0.0}}, "adiabatic_electron_affinity": {"eV": {"ωB97M-V": 2.65, "PBE0-D3(BJ)": 2.78, "r²SCAN-D4": 2.75, "B2GP-PLYP-D3(BJ)": 3.06, "CCSD(T)": 3.02}, "agreement": "They agree on its sign, and span 0.41 eV (15% of ωB97M-V's).", "of_which_eV": {"zero-point": 0.0, "spin–orbit": 0.0}}, "anion's_vertical_detachment_energy": {"eV": {"ωB97M-V": 3.06, "PBE0-D3(BJ)": 3.09, "r²SCAN-D4": 3.03, "B2GP-PLYP-D3(BJ)": 3.33, "CCSD(T)": 3.31}, "agreement": "They agree on its sign, and span 0.30 eV (10% of ωB97M-V's).", "of_which_eV": {"spin–orbit": 0.0}}, "the_ion's_relaxation_from_the_neutral's_structure_in_ωB97M-V_eV": -0.33, "the_extra_electron's_orbital_in_the_relaxed_anion_in_ωB97M-V": {"percent_on": {"C 2p": 37, "Mo 4d": 28, "O 2p": 22, "Mo 5s": 8}, "rms_radius_Å": 2.2, "without_that_electron_it_is_a": "doublet"}}, "breaking": {"a_threshold_is": "The least energy that an electron has to bring, for two parts at rest in their lowest forms. An ion can appear later than that, since no barrier or rate of breaking is calculated, and attachment happens only at the molecule's resonances, which aren't calculated either. A negative threshold means that the step gives out energy. To break a bond into neutrals or an ion pair, an electron usually has to excite the molecule first, which can take several eV more than the energy given. Only the breaks that are listed were calculated, and another, such as one within a ligand or the loss of H2 or HX, may need less.", "breaks": [{"parts": [{"species": "Mo(CO)3", "name": "tricarbonylmolybdenum", "spins": {"Mo(CO)3": "singlet", "Mo(CO)3⁺": "doublet", "Mo(CO)3⁻": "doublet"}, "in_ωB97M-V_eV": {"adiabatic ionisation energy": 7.71, "adiabatic electron affinity": 1.08}}, {"species": "CH3", "name": "methyl radical", "spins": {"CH3": "doublet", "CH3⁺": "singlet", "CH3⁻": "singlet"}, "in_ωB97M-V_eV": {"adiabatic ionisation energy": 9.74, "adiabatic electron affinity": 0.05}}], "thresholds": [{"bond dissociation energy at 0 K": "MoMe(CO)3 → Mo(CO)3 + CH3", "eV": {"ωB97M-V": 1.76, "PBE0-D3(BJ)": 1.66, "r²SCAN-D4": 1.63, "B2GP-PLYP-D3(BJ)": 1.53, "CCSD(T)": 1.6}, "agreement": "They agree on its sign, and span 0.23 eV (13% of ωB97M-V's).", "of_which_eV": {"zero-point": -0.08, "spin–orbit": 0.0}}, {"dissociative ionisation": "e⁻ + MoMe(CO)3 → Mo(CO)3⁺ + CH3 + 2 e⁻", "eV": {"ωB97M-V": 9.47, "PBE0-D3(BJ)": 9.74, "r²SCAN-D4": 9.83, "B2GP-PLYP-D3(BJ)": 9.78, "CCSD(T)": 9.68}, "agreement": "They agree on its sign, and span 0.36 eV (4% of ωB97M-V's).", "of_which_eV": {"zero-point": -0.1, "spin–orbit": 0.0}, "dissociation_energy_of_MoMe(CO)3⁺_into_these_in_ωB97M-V_eV": 2.34}, {"dissociative ionisation": "e⁻ + MoMe(CO)3 → Mo(CO)3 + CH3⁺ + 2 e⁻", "eV": {"ωB97M-V": 11.49, "PBE0-D3(BJ)": 11.66, "r²SCAN-D4": 11.78, "B2GP-PLYP-D3(BJ)": 11.3, "CCSD(T)": 11.4}, "agreement": "They agree on its sign, and span 0.48 eV (4% of ωB97M-V's).", "of_which_eV": {"zero-point": -0.04, "spin–orbit": 0.0}, "dissociation_energy_of_MoMe(CO)3⁺_into_these_in_ωB97M-V_eV": 4.37}, {"dissociative attachment": "e⁻ + MoMe(CO)3 → Mo(CO)3⁻ + CH3", "eV": {"ωB97M-V": 0.68, "PBE0-D3(BJ)": 0.39, "r²SCAN-D4": 0.27, "B2GP-PLYP-D3(BJ)": 0.2, "CCSD(T)": 0.24}, "agreement": "They agree on its sign, and span 0.48 eV (71% of ωB97M-V's).", "of_which_eV": {"zero-point": -0.09, "spin–orbit": 0.0}, "dissociation_energy_of_MoMe(CO)3⁻_into_these_in_ωB97M-V_eV": 3.33}, {"dissociative attachment": "e⁻ + MoMe(CO)3 → Mo(CO)3 + CH3⁻", "eV": {"ωB97M-V": 1.71, "PBE0-D3(BJ)": 1.74, "r²SCAN-D4": 1.76, "B2GP-PLYP-D3(BJ)": 1.58, "CCSD(T)": 1.54}, "agreement": "They agree on its sign, and span 0.22 eV (13% of ωB97M-V's).", "of_which_eV": {"zero-point": -0.11, "spin–orbit": 0.0}, "dissociation_energy_of_MoMe(CO)3⁻_into_these_in_ωB97M-V_eV": 4.36}, {"ion pair": "e⁻ + MoMe(CO)3 → Mo(CO)3⁺ + CH3⁻ + e⁻", "eV": {"ωB97M-V": 9.42, "PBE0-D3(BJ)": 9.81, "r²SCAN-D4": 9.96, "B2GP-PLYP-D3(BJ)": 9.83, "CCSD(T)": 9.63}, "agreement": "They agree on its sign, and span 0.54 eV (6% of ωB97M-V's).", "of_which_eV": {"zero-point": -0.13, "spin–orbit": 0.0}}]}, {"parts": [{"species": "MoMe(CO)2", "name": "dicarbonyl(methyl)molybdenum", "spins": {"MoMe(CO)2": "doublet", "MoMe(CO)2⁺": "triplet", "MoMe(CO)2⁻": "triplet"}, "in_ωB97M-V_eV": {"adiabatic ionisation energy": 6.98, "adiabatic electron affinity": 1.53}}, {"species": "CO", "name": "carbon monoxide", "spins": {"CO": "singlet", "CO⁺": "doublet"}, "in_ωB97M-V_eV": {"adiabatic ionisation energy": 14.21}, "notes": ["No form of CO⁻ was found that holds its electron and lies less than 1 eV above CO, in ωB97X-D3(BJ) and without zero-point energy."]}], "thresholds": [{"bond dissociation energy at 0 K": "MoMe(CO)3 → MoMe(CO)2 + CO", "eV": {"ωB97M-V": 1.54, "PBE0-D3(BJ)": 1.84, "r²SCAN-D4": 1.96, "B2GP-PLYP-D3(BJ)": 1.73, "CCSD(T)": 1.58}, "agreement": "They agree on its sign, and span 0.42 eV (27% of ωB97M-V's).", "of_which_eV": {"zero-point": -0.06, "spin–orbit": 0.0}}, {"dissociative ionisation": "e⁻ + MoMe(CO)3 → MoMe(CO)2⁺ + CO + 2 e⁻", "eV": {"ωB97M-V": 8.52, "PBE0-D3(BJ)": 9.04, "r²SCAN-D4": 9.25, "B2GP-PLYP-D3(BJ)": 9.07, "CCSD(T)": 8.83}, "agreement": "They agree on its sign, and span 0.73 eV (9% of ωB97M-V's).", "of_which_eV": {"zero-point": -0.07, "spin–orbit": 0.0}, "dissociation_energy_of_MoMe(CO)3⁺_into_these_in_ωB97M-V_eV": 1.39}, {"dissociative ionisation": "e⁻ + MoMe(CO)3 → MoMe(CO)2 + CO⁺ + 2 e⁻", "eV": {"ωB97M-V": 15.76, "PBE0-D3(BJ)": 15.81, "r²SCAN-D4": 15.8, "B2GP-PLYP-D3(BJ)": 15.76, "CCSD(T)": 15.58}, "agreement": "They agree on its sign, and span 0.23 eV (1% of ωB97M-V's).", "of_which_eV": {"zero-point": -0.06, "spin–orbit": 0.0}, "dissociation_energy_of_MoMe(CO)3⁺_into_these_in_ωB97M-V_eV": 8.63}, {"dissociative attachment": "e⁻ + MoMe(CO)3 → MoMe(CO)2⁻ + CO", "eV": {"ωB97M-V": 0.02, "PBE0-D3(BJ)": 0.26, "r²SCAN-D4": 0.42, "B2GP-PLYP-D3(BJ)": 0.11, "CCSD(T)": -0.13}, "agreement": "They disagree on its sign, and span 0.55 eV.", "of_which_eV": {"zero-point": -0.11, "spin–orbit": 0.0}, "dissociation_energy_of_MoMe(CO)3⁻_into_these_in_ωB97M-V_eV": 2.67}, {"ion pair": "e⁻ + MoMe(CO)3 → MoMe(CO)2⁻ + CO⁺ + e⁻", "eV": {"ωB97M-V": 14.23, "PBE0-D3(BJ)": 14.24, "r²SCAN-D4": 14.25, "B2GP-PLYP-D3(BJ)": 14.14, "CCSD(T)": 13.87}, "agreement": "They agree on its sign, and span 0.38 eV (3% of ωB97M-V's).", "of_which_eV": {"zero-point": -0.11, "spin–orbit": 0.0}}]}], "notes": ["In ωB97M-V the lowest dissociative ionisation here is e⁻ + MoMe(CO)3 → MoMe(CO)2⁺ + CO + 2 e⁻, at 8.52 eV. It's the lowest in the other methods too.", "In ωB97M-V the lowest dissociative attachment here is e⁻ + MoMe(CO)3 → MoMe(CO)2⁻ + CO, at 0.02 eV. Another is lower in r²SCAN-D4."]}, "structures": [{"species": "MoMe(CO)3", "spin": "doublet", "⟨S²⟩_in_ωB97M-V": 0.76, "in_ωB97X-D3(BJ)": {"parts": [{"part": "Mo", "count": 1, "Hirshfeld_charge_e": 0.47, "Hirshfeld_spin": 0.4}, {"part": "Me", "count": 1, "distances_Å": {"Mo–C": 2.129}, "Hirshfeld_charge_e": -0.17, "Hirshfeld_spin": 0.16}, {"part": "CO", "count": 3, "distances_Å": {"Mo–C": 1.963}, "Hirshfeld_charge_e": -0.1, "Hirshfeld_spin": 0.15}], "angles_degrees": {"C–Mo–C": [91, 124]}, "zero_point_energy_eV": 1.585, "atoms_Å": "Mo 0.000 0.000 0.000; C -1.357 -0.869 1.392; H -2.073 -1.511 0.863; H -0.805 -1.473 2.122; H -1.906 -0.080 1.921; C 1.463 1.215 0.486; O 2.306 1.920 0.813; C -0.529 1.163 -1.490; O -0.880 1.837 -2.348; C 1.188 -1.032 -1.172; O 1.864 -1.674 -1.840"}}, {"species": "MoMe(CO)3⁺", "spin": "singlet", "spins_relaxed": ["singlet", "triplet", "quintet"], "electronic_energies_of_other_low_spins_over_this_one_eV": {"triplet": {"ωB97M-V": 0.23, "PBE0-D3(BJ)": 0.37, "r²SCAN-D4": 0.42, "B2GP-PLYP-D3(BJ)": 0.46}}, "starts_relaxed": {"by the learned potential": 60, "by DFT": 7}, "in_ωB97X-D3(BJ)": {"parts": [{"part": "Mo", "count": 1, "Hirshfeld_charge_e": 0.66}, {"part": "Me", "count": 1, "distances_Å": {"Mo–C": 2.016}, "Hirshfeld_charge_e": 0.1}, {"part": "CO", "count": 2, "distances_Å": {"Mo–C": 2.023}, "Hirshfeld_charge_e": 0.09}, {"part": "CO", "count": 1, "distances_Å": {"Mo–C": 1.951}, "Hirshfeld_charge_e": 0.05}], "angles_degrees": {"C–Mo–C": [77, 79, 100, 123, 124]}, "zero_point_energy_eV": 1.654, "atoms_Å": "Mo 0.000 0.000 0.000; C -1.929 -0.092 0.578; H -1.995 -1.183 0.351; H -1.681 0.066 1.654; H -2.853 0.412 0.317; C 1.193 1.598 0.339; O 1.811 2.523 0.523; C -0.866 1.364 -1.092; O -1.367 2.156 -1.729; C 0.617 -0.523 -1.851; O 0.909 -0.794 -2.907"}}, {"species": "MoMe(CO)3⁻", "spin": "singlet", "spins_relaxed": ["singlet", "triplet", "quintet"], "starts_relaxed": {"by the learned potential": 28, "by DFT": 4}, "in_ωB97X-D3(BJ)": {"parts": [{"part": "Mo", "count": 1, "Hirshfeld_charge_e": 0.32}, {"part": "Me", "count": 1, "distances_Å": {"Mo–C": 2.261}, "Hirshfeld_charge_e": -0.39}, {"part": "CO", "count": 3, "distances_Å": {"Mo–C": 1.907}, "Hirshfeld_charge_e": -0.31}], "angles_degrees": {"C–Mo–C": [83, 130]}, "zero_point_energy_eV": 1.589, "atoms_Å": "Mo 0.000 0.000 0.000; C -1.428 -0.928 1.488; H -2.175 -1.567 0.995; H -0.901 -1.556 2.222; H -1.980 -0.165 2.055; C 1.468 1.181 0.293; O 2.366 1.908 0.481; C -0.355 1.160 -1.472; O -0.581 1.869 -2.374; C 1.201 -0.829 -1.229; O 1.937 -1.343 -1.979"}}], "notes_on_the_results": {"doubts": ["ωB97M-V is 0.45 eV from CCSD(T) for e⁻ + MoMe(CO)3 → Mo(CO)3⁻ + CH3 (and over 0.35 eV for the adiabatic electron affinity and 1 more threshold), so the main value is unsure.", "The methods disagree on the spin of MoMe(CO)2⁻: the singlet is lower in r²SCAN-D4 and B2GP-PLYP-D3(BJ), by up to 0.19 eV. The relaxed MoMe(CO)2⁻ is taken as the triplet in every method."]}, "run_times": ["ωB97X-D3(BJ) relaxations of a neutral species, with its vibrations, and its single points in four functionals and with spin–orbit coupling, and its ions at that structure, its Hartree–Fock orbitals and its dipole in small fields, in PySCF, 3 runs (7 to 11 atoms): 567 to 2,031 s each on 8 vCPUs (AMD EPYC, Intel Xeon).", "CCSD(T) in a quadruple-zeta basis, in PySCF, 6 runs (11 atoms): 681 to 4,488 s each on 32 vCPUs (AMD EPYC, Intel Xeon).", "search over the ions' shapes, conformers and spins, with the learned potential OrbMol-v2, 4 runs (4 to 11 atoms): 24 to 98 s each on 4 vCPUs (AMD EPYC).", "ωB97X-D3(BJ) relaxations of a cation, with its vibrations, and its single points in four functionals and with spin–orbit coupling, in PySCF, 3 runs (7 to 11 atoms): 955 to 1,397 s each on 8 vCPUs (AMD EPYC, Intel Xeon).", "ωB97X-D3(BJ) relaxations of an anion, with its vibrations, and its single points in four functionals and with spin–orbit coupling, in PySCF, 3 runs (7 to 11 atoms): 1,132 to 1,243 s each on 8 vCPUs (AMD EPYC, Intel Xeon).", "CCSD(T) in a quadruple-zeta basis, in PySCF, 12 runs (7 to 9 atoms): 230 to 4,331 s each on 16 vCPUs (AMD EPYC, Intel Xeon).", "ωB97X-D3(BJ) relaxations of a neutral species, with its vibrations, and its single points in four functionals and with spin–orbit coupling, and its ions at that structure, its Hartree–Fock orbitals and its dipole in small fields, in PySCF, 2 runs (2 to 4 atoms): 21 to 35 s each on 4 vCPUs (AMD EPYC).", "CCSD(T) in a quadruple-zeta basis, in PySCF, 5 runs (2 to 4 atoms): 7 to 14 s each on 4 vCPUs (AMD EPYC).", "ωB97X-D3(BJ) relaxations of a cation, with its vibrations, and its single points in four functionals and with spin–orbit coupling, in PySCF, 2 runs (2 to 4 atoms): 17 to 26 s each on 4 vCPUs (AMD EPYC).", "ωB97X-D3(BJ) relaxations of an anion, with its vibrations, and its single points in four functionals and with spin–orbit coupling, in PySCF (4 atoms): 29 s on 4 vCPUs (AMD EPYC).", "search over shapes, conformers and spins, with the learned potential OrbMol-v2 (9 atoms): 39 s on 4 vCPUs (AMD EPYC).", "ωB97X-D3(BJ) relaxations of an anion, in PySCF (2 atoms): 14 s on 4 vCPUs (AMD EPYC)."]}